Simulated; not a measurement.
{"formula": "Ba2RuPdGa6", "space_group": "R-3m", "property": "Mössbauer parameters", "of": {"nucleus": "99Ru"}, "method": {"name": "r²SCAN", "program": "dft", "known_error": "In our tests its isomer shifts missed 11 measured ones by 0.06 mm/s on average, of a range of 1.9."}, "notes": ["The parameters are for atoms at rest. Velocities are for the γ ray of 89.4 keV. The coupling is eQVzz, for the excited level's tabulated quadrupole moment Q of +231 mb (Stone, IAEA, INDC(NDS)-0833, 2021).", "The isomer shift is against Ru metal, from the density at the nucleus by a straight line that is fitted to the measured shifts of 11 sites. Four of those are complex ions, which we calculated in salts of our own choice. We haven't compared this nucleus's calculated couplings with measured ones."], "structure": {"cell": {"a": 6.612, "c": 17.692}, "sites": [["Ba", "6c", 0, 0, 0.2104], ["Ru", "3a", 0, 0, 0], ["Pd", "3b", 0, 0, 0.5], ["Ga", "18h", 0.1374, 0.8626, 0.6127]], "relaxed_in": "r²SCAN", "starting_structure": "a calculated one from the Alexandria database"}, "values": {"sites": {"Ru": {"isomer_shift_mm_per_s": -0.35, "quadrupole_coupling_mm_per_s": 0.0, "Vzz_1e21_V_per_m2": -0.034, "asymmetry": 0, "Vzz_axis": "along c"}}}, "ground_state": {"method": "r²SCAN", "program": "dft", "energy_above_hull_meV_per_atom": 50, "magnetic_order": "none"}, "notes_on_the_results": {"notes": ["By Löwdin's projections, Ru's d orbitals hold 7.55 electrons, and dxy + dx²−y² − (dxz + dyz)/2 − dz² is −0.12, with z along the axis of Vzz. These counts move charge from anions to cations, so they compare only between sites with like neighbours, and to about 0.03 electron. A positive imbalance makes Vzz more positive, but uneven p orbitals, which aren't counted, often outweigh it."]}, "run_times": {"this_property": ["r²SCAN single point with electric field gradients, 2 runs (10 atoms): 11 s (1,024 k-points) and 20 s (2,000 k-points) on 16 vCPUs (AMD EPYC).", "r²SCAN single point (10 atoms, 432 k-points): 28 s on 4 vCPUs (AMD EPYC).", "Together these used 10 vCPU-minutes."]}}